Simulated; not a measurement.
{"formula": "Ce2ThO6", "space_group": "I4/mmm", "property": "spin–orbit splittings at the band edges", "method": {"name": "r²SCAN with spin–orbit coupling", "program": "dft", "known_error": "In our tests on 11 semiconductors with no atom heavier than tellurium, r²SCAN's split-off energies were typically 5% under the measured ones (in Carrier and Wei, arXiv:cond-mat/0403409), while its gaps are usually too narrow, and its spin splittings have had only one test against measurement (Sakano et al., arXiv:1205.3005)."}, "notes": ["The bands, and so the gap, were made self-consistent with spin–orbit coupling, with no atom moved.", "The crystal has an inversion, which with time reversal keeps every level twofold, so no band's spins are split.", "Coordinates of k are in the reciprocal axes of the conventional cell.", "The remaining notes are on the crystal's structure and ground state.", "The gap in r²SCAN is typically 20 to 30% too narrow, by our tests.", "With spin–orbit coupling a gap in r²SCAN is usually too narrow, so it needn't be nearer the real one than the gap without."], "values": {"r²SCAN_gap_without_the_coupling_eV": 2.13, "r²SCAN_gap_with_the_coupling_eV": 1.97, "valence_top_at": "near k = (0.28, 0.28, 0)", "conduction_bottom_at": "zone-boundary point k = (0.5, 0.5, 0.5)", "valence_spin_splitting_meV": 0, "valence_spin_splitting_coefficient_α_eV_Å": 0, "conduction_spin_splitting_meV": 0, "conduction_spin_splitting_coefficient_α_eV_Å": 0}, "structure": {"cell": {"a": 3.886, "c": 16.48}, "sites": [["Ce", "4e", 0, 0, 0.3319], ["Th", "2a", 0, 0, 0], ["O", "4d", 0, 0.5, 0.25], ["O", "8g", 0, 0.5, 0.0855]], "relaxed_in": "r²SCAN", "starting_structure": "a calculated one from the Alexandria database"}, "ground_state": {"method": "r²SCAN", "program": "dft", "energy_above_hull_meV_per_atom": 8, "magnetic_order": "none"}, "notes_on_the_results": {"notes": ["Without the coupling, neither edge is a threefold level that lies clear of the other bands, so no split-off energy is given."]}, "run_times": {"this_property": ["r²SCAN+SOC single point with band energies (9 atoms, 72 k-points, with a search for the band edges over many further k-points): 9 s on 16 vCPUs (Intel Xeon)."]}}